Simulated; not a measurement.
{"formula": "Rb2YbBr4", "space_group": "I4/mmm", "property": "refractive index and optical absorption", "method": {"name": "r²SCAN with spin–orbit coupling, by independent particles, with the shift that would give HSE06's gap without the coupling, and without excitons, local fields or phonons", "program": "dft"}, "notes": ["Optical spectrum by independent particles, in the DFT code with r²SCAN and spin–orbit coupling, on the structure that r²SCAN+rVV10 relaxed, without excitons, local fields or phonons. Each transition is smeared by 0.1 eV, which limits how well an onset is placed.", "The remaining notes are on the crystal's structure and ground state.", "r²SCAN binds trivalent Yb too weakly, by about 0.6 eV for each Yb atom beyond its usual error, and divalent YbCl₂ by 0.4, in our tests against measurement.", "r²SCAN puts ytterbium's filled 4f states too high, so the real gap may be much wider than r²SCAN's.", "The ground state's two gaps alone don't show whether spin–orbit coupling has inverted the bands.", "With spin–orbit coupling a gap in r²SCAN+rVV10 is usually too narrow, unless the bands are inverted, so it needn't be nearer the real one than the gap without."], "caution": "Some of these results are doubtful; see the notes after them.", "structure": {"cell": {"a": 5.573, "c": 17.145}, "sites": [["Rb", "4e", 0, 0, 0.3609], ["Yb", "2a", 0, 0, 0], ["Br", "4c", 0, 0.5, 0], ["Br", "4e", 0, 0, 0.1664]], "relaxed_in": "r²SCAN+rVV10", "starting_structure": "a calculated one from the Alexandria database"}, "values": {"refractive_index_at_589_nm": null, "onset_of_direct_absorption_at_1_per_μm_eV": null}, "ground_state": {"method": "r²SCAN+rVV10", "program": "dft", "energy_above_hull_meV_per_atom": 39, "magnetic_order": "none"}, "notes_on_the_results": {"notes": ["Since the unshifted direct gap with the coupling is so narrow, none of the figures in these notes is given as a value.", "Every transition is moved up by 2.03 eV, which without the coupling would make the least direct gap 2.66 eV, as in HSE06. The coupling narrows r²SCAN's least direct gap by 0.53 eV, to 0.11 eV, which the shift makes 2.14 eV. The band gap is taken as 2.14 eV too, since the change in r²SCAN's would leave the one in HSE06 at 2.15 eV, above that direct gap.", "Averaged over polarisations, absorption reaches 1 per μm (10⁴ cm⁻¹) at 2.18 eV, which is 0.05 eV above the band gap of 2.14 eV, and 10 per μm at 3.59 eV. At 589 nm (2.10 eV) there is none.", "The polarisations' onsets lie close together: their spread, from where one reaches 1 per μm to where all do, is 0.07 eV.", "Up to 9 eV, the mean ε₂, smoothed by 0.1 eV, has peaks of 0.50 at 2.8 eV, 0.82 at 3.6 eV and 0.58 at 4.9 eV.", "With the ions held, the mean permittivity is 2.80 in the static limit, for a long-wave index of 1.67 and a birefringence of 0.035. At 589 nm the mean refractive index is 1.77 (1.79 across c and 1.73 along c), with a birefringence of 0.057. The mean index rises by 0.0674 from 656 to 486 nm, for an Abbe number of 11.4, which doesn't count, since the crystal absorbs at or near those wavelengths.", "Sunlight (AM1.5G) offers 11.8 mA/cm² above the band gap of 2.14 eV, of which a film 500 nm thick on a mirror, with no reflection at its front, absorbs 9.2. With only the radiative loss of a perfect absorber with that gap, the film's efficiency would be 15.5%.", "Without the coupling, by the same functional and shift, absorption would reach 1 per μm at 3.14 eV, which is 0.48 eV above its band gap of 2.66 eV; the spread between polarisations would be 0.59 eV; the index at 589 nm would be 1.69; the film's efficiency would be 4.7%.", "The shift exceeds the unshifted direct gap with the coupling, so the strength of the absorption near the edge is uncertain. With the coupling the unshifted direct gap is under 0.15 eV. In this sum one k-point at so narrow a gap stands for its whole cell of the mesh, or is missed, so the absorption near the edge and the permittivity can be out several times over. r²SCAN misplaces the f levels of Yb, so the transitions from or to them are unreliable."], "on_the_method": {"known_error": "Our tests don't cover a spectrum that fails its checks."}}, "run_times": {"this_property": ["r²SCAN single point, 2 runs (7 atoms): 7 s (32 k-points) and 9 s (147 k-points) on 4 vCPUs (Intel Xeon).", "r²SCAN single point with band energies, 2 runs (7 atoms, 100 k-points): 9 s (bands at 3 k-points) and 17 s (bands at 54 k-points) on 4 vCPUs (Intel Xeon).", "HSE06 single point with band energies (7 atoms, 75 k-points, bands at 4 k-points): 74 s on 16 vCPUs (Intel Xeon).", "r²SCAN+SOC single point with band energies (7 atoms, 75 k-points, with a search for the band edges over many further k-points): 10 s on 16 vCPUs (Intel Xeon).", "r²SCAN+SOC single point with independent-particle optics (7 atoms, 147 k-points, 9,408-point k-mesh for the optics, 102 empty bands): 38 min on 32 vCPUs (Intel Xeon).", "r²SCAN single point with independent-particle optics (7 atoms, 147 k-points, 9,408-point k-mesh for the optics, 86 bands): 91 s on 16 vCPUs (Intel Xeon).", "r²SCAN single point with independent-particle optics (7 atoms, 147 k-points, 86 bands, k·p interpolation between the k-points): 44 s on 4 vCPUs (Intel Xeon).", "Together these used 21 vCPU-hours."]}}